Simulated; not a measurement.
{"formula": "C8H4Br6", "space_group": "P2_1/c", "property": "spin–orbit splittings at the band edges", "method": {"name": "r²SCAN with spin–orbit coupling", "program": "dft", "known_error": "In our tests on 11 semiconductors with no atom heavier than tellurium, r²SCAN's split-off energies were typically 5% under the measured ones (in Carrier and Wei, arXiv:cond-mat/0403409), while its gaps are usually too narrow, and its spin splittings have had only one test against measurement (Sakano et al., arXiv:1205.3005)."}, "notes": ["The bands, and so the gap, were made self-consistent with spin–orbit coupling, with no atom moved.", "The crystal has an inversion, which with time reversal keeps every level twofold, so no band's spins are split.", "Coordinates of k are in the reciprocal axes of the conventional cell.", "The remaining notes are on the crystal's structure and ground state.", "In a crystal of molecules, the gap in r²SCAN+rVV10 was typically 35 to 45% narrower than by G₀W₀ in our tests."], "structure": {"cell": {"a": 6.263, "b": 9.756, "c": 11.205, "beta": 119.5}, "sites": [["C", "4e", 0.0505, 0.0981, 0.1023], ["C", "4e", 0.1146, 0.2049, 0.2113], ["C", "4e", 0.1863, 0.5472, 0.4775], ["C", "4e", 0.2353, 0.0499, 0.078], ["H", "4e", 0.3341, 0.5839, 0.4624], ["H", "4e", 0.4207, 0.088, 0.1389], ["Br", "4e", 0.1479, 0.7515, 0.7491], ["Br", "4e", 0.204, 0.1231, 0.6548], ["Br", "4e", 0.4005, 0.1449, 0.3847]], "relaxed_in": "r²SCAN+rVV10", "starting_structure": "a measured one from the Crystallography Open Database"}, "values": {"r²SCAN_gap_without_the_coupling_eV": 3.21, "r²SCAN_gap_with_the_coupling_eV": 3.19, "valence_top_at": "near k = (0.42, 0, −0.17)", "conduction_bottom_at": "zone-boundary point k = (0.5, 0, 0)", "valence_spin_splitting_meV": 0, "valence_spin_splitting_coefficient_α_eV_Å": 0, "conduction_spin_splitting_meV": 0, "conduction_spin_splitting_coefficient_α_eV_Å": 0}, "ground_state": {"method": "r²SCAN+rVV10", "program": "dft", "energy_above_hull_meV_per_atom": 214, "magnetic_order": "none"}, "notes_on_the_results": {"notes": ["Without the coupling, neither edge is a threefold level that lies clear of the other bands, so no split-off energy is given."]}, "run_times": {"this_property": ["r²SCAN single point (36 atoms, 16 k-points): 23 s on 4 vCPUs (Intel Xeon).", "r²SCAN single point (36 atoms, 60 k-points): 14 s on 16 vCPUs (Intel Xeon).", "r²SCAN single point with band energies, 3 runs (36 atoms, 16 k-points): from 11 s (bands at 25 k-points) to 16 s (bands at 70 k-points) on 16 vCPUs (Intel Xeon), summing to 39 s.", "r²SCAN+SOC single point with band energies (36 atoms, 16 k-points, with a search for the band edges over many further k-points): 29 s on 16 vCPUs (Intel Xeon).", "Together these used 23 vCPU-minutes."]}}